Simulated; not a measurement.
{"formula": "AuSbO4", "space_group": "Cmmm", "property": "band gap", "method": {"name": "HSE06, without phonons or spin–orbit coupling, but for the values that name the coupling", "program": "dft", "known_error": "In our one test on a compound with trivalent Cu, Ag or Au, the mixed-valent AgO, HSE06's gap was a few tenths of an eV narrower than the measured one, though it often overstates other metals' gaps between d levels."}, "notes": ["If this gap lies between the filled and the empty d levels of Au, excitations within that shell can absorb light far below it.", "HSE06's band edges were sought on its k-mesh, at points where the ground state's bands lie at or near their edges, and where its own levels pointed to a narrower gap. So a place that symmetry doesn't fix is usually taken from those bands, and is only rough.", "The change that spin–orbit coupling makes to the gap is from HSE06 made self-consistent with it.", "Coordinates of k are in the reciprocal axes of the conventional cell."], "values": {"band_gap_eV": 2.62, "gap_type": "indirect", "valence_top_at": "zone-boundary point k = (0.5, 0.5, 0.5)", "conduction_bottom_at": "zone-boundary point k = (0, 1, 0.5)", "least_direct_gap_eV": 2.67, "least_direct_gap_at": "near k = (0, 0.5, 0.5)", "band_gap_with_spin_orbit_eV": 2.67, "least_direct_gap_with_spin_orbit_eV": 2.71}, "structure": {"cell": {"a": 6.634, "b": 8.205, "c": 3.031}, "sites": [["Au", "2a", 0, 0, 0], ["Sb", "2c", 0.5, 0, 0.5], ["O", "4h", 0.1934, 0, 0.5], ["O", "4i", 0, 0.3442, 0]], "relaxed_in": "r²SCAN+rVV10", "starting_structure": "a calculated one from the Alexandria database"}, "ground_state": {"method": "r²SCAN+rVV10", "program": "dft", "energy_above_hull_meV_per_atom": 65, "band_gap_eV": 1.31, "band_gap_with_spin_orbit_eV": 1.35, "magnetic_order": "none"}, "notes_on_the_results": {"notes": ["In hindsight, the test on AgO probably shows no error of HSE06's."]}, "run_times": {"this_property": ["HSE06 single point with band energies, 2 runs (6 atoms): 8 s (54 k-points, bands at 2 k-points) and 11 s (225 k-points, bands at 6 k-points) on 16 vCPUs (AMD EPYC).", "HSE06+SOC single point with band energies (6 atoms, 54 k-points, bands at 2 k-points): 36 s on 16 vCPUs (AMD EPYC).", "Together these used 15 vCPU-minutes."]}}